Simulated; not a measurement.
{"formula": "Fe2BP3O12", "space_group": "P6_3/m", "property": "relaxed structure and ground state", "method": {"name": "LAK", "program": "VASP 6.6.1", "in_general": "The crystal is relaxed with density functional theory in VASP, a plane-wave PAW code, using LAK, a meta-GGA functional, with spin. DFT starts from a learned potential's guess (PET-MAD or PET-OMat) where that lies near the starting structure, and from the starting structure too where the guess goes far. A few collinear magnetic orders are tried wherever a moment survives, and the relaxation keeps the starting symmetry unless such an order lowers it. All this is at 0 K, for perfectly ordered crystals, without zero-point energy, spin–orbit coupling, a Hubbard U or long-range dispersion forces. VASP gives the energies, forces and stresses, and our own optimiser moves the atoms and the cell, with the stress corrected for the finite cutoff."}, "values": {"volume_Å3_per_atom": 11.59, "density_g_per_cm3": 3.24, "formation_energy_eV_per_atom": -2.301, "band_gap_eV": 2.59, "least_direct_gap_eV": 2.63, "magnetic_order": "antiferromagnetic", "net_spin_moment_μB_per_formula_unit": 0.0, "largest_atomic_spin_moment_μB": 3.99}, "structure": {"cell": {"a": 8.044, "c": 7.445}, "sites": [["Fe", "4f", "1/3", "2/3", 0.0463], ["B", "2a", 0, 0, 0.25], ["P", "6h", 0.3588, 0.044, 0.25], ["O", "6h", 0.0592, 0.1906, 0.25], ["O", "6h", 0.1256, 0.521, 0.25], ["O", "12i", 0.1624, 0.7302, 0.5804]], "relaxed_in": "LAK", "starting_structure": "a measured one from the Crystallography Open Database", "before_relaxation": {"space_group": "P6_3/m", "cell": {"a": 8.031, "c": 7.409}, "sites": [["Fe", "4f", "1/3", "2/3", 0.0481], ["B", "2a", 0, 0, 0.25], ["P", "6h", 0.3604, 0.045, 0.25], ["O", "6h", 0.0571, 0.1904, 0.25], ["O", "6h", 0.1263, 0.5214, 0.25], ["O", "12i", 0.1624, 0.7282, 0.5797]]}}, "measured": ["Measured at an unlisted temperature: a = 8.031 Å and c = 7.409 Å (Zhang et al., Journal of Solid State Chemistry, 2010; COD 1563586). The relaxed volume is 0.8% larger. In the measured cell, the relaxed fractional coordinates put every atom within 0.02 Å of its measured place."], "notes_on_the_results": {"notes": ["Relaxed Fe₂BP₃O₁₂: space group P6_3/m, 36 atoms in the primitive cell, 11.59 Å³ per atom, 3.24 g/cm³", "Neighbours: Fe has 6 O (3 at 1.93 and 3 at 2.12 Å) [FeO₆ octahedron, angles 75 to 98°]. B has 3 O at 1.36 Å. P has 4 O (2 at 1.51, 1 at 1.53 and 1 at 1.59 Å). O1 has 1 B at 1.36 Å and 1 P at 1.59 Å (B–O–P 135°). O2 has 1 P at 1.53 Å and 2 Fe at 2.12 Å. O3 has 1 P at 1.51 Å and 1 Fe at 1.93 Å (P–O–Fe 142°). The shortest Fe–Fe distance is 3.03 Å.", "Formation energy: −2.301 eV per atom, from ferromagnetic bcc Fe (space group Im-3m), α-rhombohedral B (space group R-3m), black P (space group Cmce; measured enthalpies usually start from red P or else from white P, which lies higher) and O₂ molecules.", "Magnetism: antiferromagnetic, with no net moment. Spins are opposed in all of the Fe–Fe pairs at 3.03 Å. The spins form alternating (111) layers, 1.8 Å apart. The moments within atomic spheres, whose radii are about 0.4 of each atom's shortest bond and so grow with it, are Fe ±3.99, O3 ±0.09 μB.", "This is the lowest state found from ten collinear starts. On the structure relaxed from parallel spins, rougher runs with fewer k-points give the states these energies in meV per Fe, by the share of Fe–Fe pairs that are opposed: this order (all at 3.02 Å and none at 4.70 Å), −13.6; all at 3.02 Å and 1/3 at 4.70 Å, −10.9; none at 3.02 Å and all at 4.70 Å, −10.3; all at 3.02 Å and 2/3 at 4.70 Å, −7.6; parallel, 0. With each relaxed and with the full k-points, this state lies 14.1 meV per Fe below parallel spins. In the rougher runs, another order has nearly this one's energy, and a gap in LAK that is about 0.3 eV narrower. The list leaves out further states, from −7.5 up.", "Band gap (LAK): 2.59 eV, indirect, from L to Γ. The least direct gap is 2.63 eV, at A."]}, "run_times": {"this_calculation": ["The learned potential PET-OMat, first guess at the structure, which DFT may not use (36 atoms): 12 s on 4 vCPUs (AMD EPYC).", "VASP, LAK single point, 5 runs (36 atoms, 3×3×3 k-mesh, light settings): from 12 min to 20 min (spin-polarised) on 4 vCPUs (AMD EPYC), summing to 86 min.", "VASP, LAK single point, 9 runs (spin-polarised): from 4.9 min (36 atoms, 3×3×3 k-mesh, light settings) to 77 min (72 atoms, 24 k-points, light settings) on 16 vCPUs, summing to 5.0 h.", "The learned potential PET-OMat, finite-difference Hessian to precondition DFT's relaxation, 2 runs (36 atoms): 11 to 12 s each on 4 vCPUs.", "VASP, LAK relaxation, 2 runs (36 atoms, 3×3×3 k-mesh, spin-polarised): 24 min (3 steps) and 29 min (4 steps) on 16 vCPUs (AMD EPYC).", "VASP, LAK single point with band energies (36 atoms, 4×4×4 k-mesh, bands at 89 k-points, spin-polarised): 61 min on 16 vCPUs (AMD EPYC).", "Together these used 117 vCPU-hours."]}}